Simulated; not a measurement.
{"formula": "VNi2Pt2", "space_group": "C2/m", "property": "magnetic ground state among collinear orders", "method": {"name": "r²SCAN", "program": "dft", "known_error": "On metals of V to Ni other than oxides and halides in our tests, it told rightly whether a magnet has a net moment or is an antiferromagnet in 82 of 96, made strong magnets' net moments 14% too large on average, and gave moments to 13 of 22 that have no magnetic order. Its competing phases and elements may have used any of our builds. Put on one zero, their energies agreed within 0.13 meV per atom in nine of ten, but about one magnetic run in fifty ended in another state."}, "notes": ["The moments are spins alone, and a site's is that within a sphere whose radius is about 0.4 of its atom's shortest bond.", "The values with spin–orbit coupling rest on a further run, with no atom moved and the spins started along c. All the others leave it out.", "Moments that are too large can reverse the polarisation's sign, as they do in iron.", "In our tests r²SCAN made most magnetic metals' net moments too large, a few by over half. A weak moment can be several times too large, and even a large one may not be real."], "caution": "Some of these results are doubtful; see the notes after them.", "values": {"magnetic_order": "ferrimagnetic", "kind_of_order_is_decided_in_this_method": true, "net_moment_μB_per_formula_unit": 0.78, "magnetisation_T": 0.14, "site_moments_μB": {"V": -0.3, "Ni": 0.51, "Pt": 0.09}, "spin_polarisation_at_fermi_level_percent": -47, "with_spin_orbit": {"sizes_of_spin_moments_μB": {"V": 0.25, "Ni": 0.45}, "net_spin_moment_μB_per_formula_unit": 0.71}, "without_it_on_the_same_k_points": {"sizes_of_spin_moments_μB": {"V": 0.3, "Ni": 0.49}, "net_spin_moment_μB_per_formula_unit": 0.73}, "list_of_orders": [{"order": "the ground state's order (spins opposed in none of the Ni–Ni pairs at 2.52 Å and all of the Ni–V pairs at 2.57 Å)", "energy_meV_per_magnetic_atom": 0}, {"order": "spins opposed in half of the Ni–Ni pairs at 2.52 Å (0.1 μB on V and 0.3 μB on Ni)", "energy_meV_per_magnetic_atom": 6.8}, {"order": "no moments", "energy_meV_per_magnetic_atom": 8.7}]}, "structure": {"cell": {"a": 8.368, "b": 3.678, "c": 5.855, "beta": 134.2}, "sites": [["V", "2a", 0, 0, 0], ["Ni", "4i", 0.2021, 0, 0.8136], ["Pt", "4i", 0.4076, 0, 0.6149]], "relaxed_in": "r²SCAN", "starting_structure": "a calculated one from the Alexandria database"}, "ground_state": {"method": "r²SCAN", "program": "dft", "energy_above_hull_meV_per_atom": 68}, "notes_on_the_results": {"notes": ["By their coarse meshes of k-points, the list's energies can be several meV off.", "The polarisation is averaged over about 0.1 eV, and is negative since it favours the minority spin.", "Spins are parallel out to 2.52 Å, and opposed in all of the Ni–V pairs at 2.57 Å and in all at 2.64 Å. DFT often gives a metal weak moments that the real one lacks, so this one's may not be real.", "This is the lowest state found from 14 collinear starts. The list's distances and energies, per V or Ni atom, are from rougher runs with fewer k-points, on the structure relaxed from parallel spins. Some spins of a parallel start turned over by themselves, so there is no relaxed parallel state to compare with."]}}